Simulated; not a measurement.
{"formula": "La2Ni2SbAs", "space_group": "P-6m2", "property": "orbital make-up of the electronic states", "method": {"name": "r²SCAN, with Löwdin's projections of the states", "program": "our DFT code", "known_error": "In our tests on 61 crystals, our DFT code and VASP agreed within 0.05 eV on a centre and 1 point on a share nine times in ten, but another choice of orbitals often changes a share by 10 to 60% of itself, and typically moves a centre by 0.1 eV, or by 0.3 for an early metal's d and 0.7 for a metal's p."}, "notes": ["Our DFT code projects the states on free atoms' orbitals, made orthogonal by Löwdin's method, and our own script averages over energy, so counts and shares are approximate.", "A shell's centre is the mean energy of the middle 80% of its filled states, over all its element's atoms, and its marks are the means around their 10% and 90% points. Its count includes its share of the bonds, so a formally empty shell has one too.", "Energies are from the Fermi level, and states are counted down to −12 eV, or −17 for La 5d, Sb 5s, Sb 5p, As 4s and As 4p. A shell may have gaps between its marks, so its centre is a mean and needn't be a level. Weight in a distant band can pull a mark far out, and the centre too.", "Densities of states are of both spins, and are converged to about 5%, except beside narrow peaks and in dips. Those at the Fermi level are averaged over about 0.1 eV, so beside a steep edge they take in its tail.", "The rest of the states lies in shells that aren't named, such as most elements' outer s, or in no orbital, as between the atoms. Most metals' empty p shells aren't projected on, so their neighbours' counts and shares take in part of that weight.", "The d shell of La is wide enough to take in part of the neighbours' states, so its weight in the filled states and at the Fermi level can be too high.", "The f shell of La is empty in the free atom, so its count is mixed in from other states, and its weight in the filled states and at the Fermi level depends much on the projection.", "These states are calculated without spin–orbit coupling, which would split Sb 5p."], "structure": {"cell": {"a": 4.272, "c": 8.443}, "sites": [["La", "2g", 0, 0, 0.2369], ["Ni", "1c", "1/3", "2/3", 0], ["Ni", "1f", "2/3", "1/3", 0.5], ["Sb", "1d", "1/3", "2/3", 0.5], ["As", "1e", "2/3", "1/3", 0]], "relaxed_in": "r²SCAN", "starting_structure": "a calculated one from the Open Quantum Materials Database"}, "values": {"filled_shells": {"La 5d": {"electrons_per_atom": 2.1, "centre_eV": -2.64, "lower_mark_eV": null, "upper_mark_eV": -0.6}, "La 4f": {"electrons_per_atom": 0.2, "centre_eV": -1.79, "lower_mark_eV": -4.5, "upper_mark_eV": -0.5}, "Ni 3d": {"electrons_per_atom": 9.0, "centre_eV": -1.68, "lower_mark_eV": -3.0, "upper_mark_eV": -0.9}, "Sb 5s": {"electrons_per_atom": 1.5, "centre_eV": -9.85, "lower_mark_eV": -10.3, "upper_mark_eV": -7.9}, "Sb 5p": {"electrons_per_atom": 3.7, "centre_eV": -3.12, "lower_mark_eV": -4.8, "upper_mark_eV": -0.9}, "As 4s": {"electrons_per_atom": 1.5, "centre_eV": -11.26, "lower_mark_eV": -11.5, "upper_mark_eV": -9.8}, "As 4p": {"electrons_per_atom": 3.8, "centre_eV": -3.41, "lower_mark_eV": -4.9, "upper_mark_eV": -1.1}}, "states_at_the_fermi_level_per_eV_per_atom": 0.38, "mean_states_per_eV_per_atom_in_ranges_from_the_fermi_level": {"−1.5 to 0 eV": 1.04, "−0.3 to 0 eV": 0.27, "0 to 0.3 eV": 0.69, "0 to 1.5 eV": 0.49}, "shares_at_the_fermi_level_percent": {"La 5d": 54, "Ni 3d": 19, "Sb 5p": 8, "La 4f": 4, "As 4p": 4, "the rest": 12}, "states_at_the_fermi_level_per_eV_per_atom_of_its_element": {"La 5d": 0.61, "La 4f": 0.043, "Ni 3d": 0.22, "Sb 5s": 0.004, "Sb 5p": 0.17, "As 4s": 0.002, "As 4p": 0.084}}, "ground_state": {"method": "r²SCAN", "program": "our DFT code", "energy_above_hull_meV_per_atom": 71, "magnetic_order": "none"}, "notes_on_the_results": {"notes": ["Part of La 5d lies far down, among the s bands, which pull its lower mark down to −7.6 eV, so that isn't given as a value.", "Within 1.5 eV of the Fermi level the density of states, per eV and atom and averaged over about 0.1 eV, is highest (2.71) at the lower end of that range. Within 1.5 eV of the Fermi level it is lowest (0.16) at +1.25 eV."]}, "run_times": {"this_property": ["Our DFT code, r²SCAN single point with density of states (6 atoms, 500 k-points, 2,592-point k-mesh for the density of states): 48 s on 4 vCPUs (AMD EPYC)."]}}